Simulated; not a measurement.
{"material": "amorphous B₆₇Ca₃₃ oxide", "nominal_atomic_percent": {"B": 28.69, "Ca": 14.13, "O": 57.17}, "how_its_cells_were_made": "The learned potential PET-MAD-S 1.6 cooled 6 melts of about 99 atoms (starting temperature 2500 to 2900 K) at 68 to 80 K/ps, with its pressure corrected to DFT's, to 45% of their starting temperature, and then to 300 K in a few ps. VASP, in r²SCAN+rVV10 without spin, then relaxed each glass's atoms and volume at 0 K. Springs kept the hot anions from pairing. So fast a quench leaves more disorder than a real glass has, and the composition may really crystallise or unmix.", "cell": "Number 2 of 6. One cell's values scatter about the glass's.", "atoms_in_the_cell": {"B": 28, "Ca": 14, "O": 56}, "structure": {"method": "A learned potential's quench, last relaxed in r²SCAN+rVV10 by our DFT code.", "cubic_cell_side_angstrom": 10.423, "positions_angstrom": {"B": [[3.05, 4.04, 1.23], [1.19, 10.02, 7.09], [5.72, 7.89, 8.91], [9.72, 3.89, 8.1], [7.74, 3.69, 1.39], [1.57, 8.83, 0.53], [5.92, 0.53, 3.74], [5.14, 5.7, 4.93], [10.15, 5.97, 4.62], [8.58, 0.36, 3.43], [2.55, 2.34, 2.9], [5.49, 10.19, 9.56], [9.91, 4.49, 2.45], [2.92, 1.3, 8.03], [8.7, 5.61, 6.59], [4.21, 4.39, 9.26], [1.92, 10.36, 2.34], [10.0, 2.18, 2.64], [2.57, 8.07, 2.7], [7.6, 7.99, 7.16], [5.74, 9.67, 1.56], [7.68, 3.39, 7.03], [3.46, 6.51, 8.54], [6.66, 7.46, 0.95], [9.6, 4.6, 10.3], [5.83, 8.22, 5.45], [8.12, 9.2, 1.87], [9.32, 9.8, 8.19]], "Ca": [[2.21, 5.03, 4.05], [7.13, 2.89, 4.1], [6.15, 0.23, 6.88], [3.3, 0.49, 4.93], [8.07, 1.45, 10.31], [0.3, 7.04, 8.07], [7.07, 5.62, 9.24], [7.38, 6.23, 3.36], [4.72, 3.43, 6.43], [4.86, 2.08, 0.25], [10.2, 6.93, 1.09], [4.23, 6.5, 1.24], [2.89, 7.67, 5.73], [0.89, 1.55, 9.96]], "O": [[4.59, 6.91, 9.29], [4.96, 10.13, 0.42], [10.22, 5.78, 3.19], [6.47, 6.08, 1.21], [9.9, 4.95, 7.27], [8.91, 5.6, 5.12], [6.14, 0.9, 9.19], [1.86, 9.63, 6.02], [4.8, 9.07, 5.54], [9.9, 1.79, 1.38], [5.84, 4.7, 4.34], [9.29, 1.5, 3.67], [1.64, 0.63, 7.93], [5.37, 1.37, 4.61], [5.22, 10.41, 2.72], [6.75, 2.79, 1.6], [7.2, 10.07, 1.35], [8.25, 3.88, 0.12], [5.33, 3.92, 8.73], [8.1, 9.18, 7.92], [0.14, 3.38, 3.11], [8.09, 7.86, 1.63], [2.26, 9.33, 3.19], [5.69, 8.24, 1.76], [9.35, 5.89, 9.76], [2.96, 2.9, 4.02], [1.68, 10.17, 1.01], [8.63, 6.96, 7.08], [3.08, 1.87, 9.24], [0.75, 8.4, 10.04], [6.7, 7.84, 10.01], [3.15, 7.14, 3.41], [10.41, 9.36, 7.41], [0.79, 6.4, 5.28], [2.6, 7.28, 7.9], [10.36, 3.72, 9.31], [7.52, 4.77, 6.9], [7.11, 8.58, 5.87], [5.75, 6.97, 4.81], [1.87, 1.12, 3.0], [5.23, 9.23, 8.62], [9.48, 0.34, 9.1], [2.85, 2.7, 1.57], [4.03, 4.23, 0.24], [8.39, 4.27, 2.5], [9.09, 9.71, 2.73], [6.86, 2.53, 6.43], [2.23, 7.87, 1.35], [10.34, 4.68, 1.11], [8.74, 2.95, 7.81], [3.78, 1.4, 6.98], [7.31, 0.36, 3.94], [3.98, 5.51, 5.59], [3.23, 5.11, 8.6], [6.39, 7.35, 7.76], [2.57, 5.07, 1.86]]}}, "density": {"method": "The volume that VASP's r²SCAN+rVV10 gave after the learned potential's quench.", "known_error": "It was 4% from the measured density (root mean square) in 45 oxide glasses and dense films.", "g_per_cm3": 2.58}, "thermal_conductivity": {"method": "Calculated by the harmonic theory of Allen and Feldman, in r²SCAN+rVV10 without spin, by our plane-wave PAW DFT code. That relaxed the cell's atoms again at its volume, to 0.003 eV/Å, and found its force constants by perturbation theory, at 500 eV and Γ. They were interpolated to 4×4×4 wavevectors, with the long-ranged forces of the Born charges. A mode's diffusivity sums its couplings to the others by the heat flux, and we gave that sum's delta function a Gaussian's standard deviation of 1.7 meV, which is four spacings of the lower half of the modes. The modes have Bose–Einstein statistics, and the structure is frozen at every temperature. Anharmonicity, the long free paths of sound waves, any electrons' heat and a film's interfaces are left out.", "known_error": "It usually reads low, and it failed its check on films. For about 55 bulk oxide glasses at room temperature, it gave a median 0.8 of the measured value, and 0.65 to 1.1 for eight in ten. About a quarter of those were measured as diffusivities, which we multiplied by our own heat capacities. For 19 oxide and nitride films the median was 0.8 too, but that range was 0.5 to 1.6, and it predicted the changes between one laboratory's films no better than assuming none. In–Zn and In–Ga–Zn oxides read 0.45 to 0.75, and no oxide of Hf or Zr could be checked. Other temperatures are nearly unchecked, and the cold values can be much lower still, as Si₃N₄'s was at 100 K.", "at_300_k_w_per_m_k": 0.699, "along_x_y_and_z_at_300_k_w_per_m_k": [0.594, 0.784, 0.719], "by_temperature_w_per_m_k": {"100 K": 0.393, "150 K": 0.521, "200 K": 0.602, "250 K": 0.657, "300 K": 0.699, "400 K": 0.759, "500 K": 0.8, "600 K": 0.829}}, "dielectric_response": {"method": "Perturbation theory in r²SCAN+rVV10 by our DFT code, on a shifted 2×2×2 mesh, with the ions' part from the harmonic modes at Γ. One soft mode can dominate that part in a cell.", "known_error": "These weren't themselves checked against measurements. In 356 oxide cells both constants were a median 2% above those of a method in VASP, whose static constant erred by about 25% against measured oxides. That one was 1.6 to 1.8 times too high for five of nine films with much La or Zr, and only 0.4 to 0.6 of the four highest measured constants, those of Nb₂O₅, SrTa₂O₆, LaLuO₃ and a bismuth borate.", "electronic_dielectric_constant": 2.62, "static_dielectric_constant": 8.04, "mean_born_charges_e": {"B": 2.18, "Ca": 2.37, "O": -1.68}}, "run_times": ["r²SCAN+rVV10 relaxation, perturbation theory with a field and Allen–Feldman sums in our DFT code (98 atoms): 350 s on 16 vCPUs (AMD EPYC)."]}